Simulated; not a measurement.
{"formula": "CrMnPd4Ga2", "space_group": "P4/mmm", "property": "Bader charges", "method": {"name": "r²SCAN, with Bader's analysis of the density", "program": "our DFT code", "known_error": "In our tests on over 100 crystals, our DFT code's and VASP's mean charges of an element differed by 0.01 e in the median, and by about 0.3 e at most, in perchlorates, where our DFT code's match a calculation with all the electrons."}, "notes": ["A Bader charge is not an oxidation state: in a salt it's usually smaller, and in an alloy it also counts how the atoms share the space.", "Our own script averages the atoms' charges, and gives any maximum of the density on a bond between two like atoms of a non-metal or metalloid to those atoms.", "Electrons between the atoms, as in an electride, count as an atom's unless the density has a maximum there.", "The remaining notes are on the crystal's structure and ground state.", "r²SCAN puts the magnetic metals Cr, Fe and Co too low in energy beside many of their compounds, so one that has been made can seem unstable, most of all where that element is among its competing phases.", "r²SCAN can give a metal moments that are too large, or that the real one lacks, and can choose the wrong order."], "caution": "The crystal's structure or ground state is in some doubt; see the notes after the results.", "values": {"mean_charges_e": {"Cr": 0.88, "Mn": 0.89, "Pd": -0.63, "Ga": 0.38}, "mean_basin_volumes_Å3": {"Cr": 11.0, "Mn": 10.7, "Pd": 17.2, "Ga": 13.0}}, "structure": {"cell": {"a": 4.045, "c": 7.129}, "sites": [["Cr", "1a", 0, 0, 0], ["Mn", "1d", 0.5, 0.5, 0.5], ["Pd", "4i", 0, 0.5, 0.2534], ["Ga", "1b", 0, 0, 0.5], ["Ga", "1c", 0.5, 0.5, 0]], "relaxed_in": "r²SCAN", "starting_structure": "a calculated one from the Open Quantum Materials Database"}, "ground_state": {"method": "r²SCAN", "program": "our DFT code", "energy_above_hull_meV_per_atom": 25, "magnetic_order": "ferrimagnetic"}, "notes_on_the_results": {"notes": ["The remaining notes are on the crystal's structure and ground state.", "The crystal's relaxation moved far from the starting structure."]}, "run_times": {"this_property": ["Our DFT code, r²SCAN single point with Bader charges (8 atoms, 720 k-points, spin-polarised): 2.0 min on 4 vCPUs (Intel Xeon)."]}}